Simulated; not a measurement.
{"subject": "A step of wet etching: the Si–H bond of Si(AsH₂)(SiH₃)(OH)–H, attacked in water by H₂O₂, as an oxidant, with 3 further water molecules", "context": "The cluster is a free molecule that stands for one site of silicon with arsenic, with no lattice to hold it. The etchant is met in peroxide baths. Clusters and etchants are crossed systematically, so this needn't be a workable etch, and one step's rate isn't a film's etch rate.", "cluster_smiles": "O[Si:1]([SiH3])([AsH2])[H:2]", "etchant_smiles": "[OH:3][OH:4]", "numbered_atoms": "1 is the centre, 2 leaves it, and 3 or an atom like it attacks, and parts from 4. Protons on N, O, S and halogens are free to move, so the names are of the starting forms.", "total_charge": 0, "method": {"search": "A learned potential (OrbMol-v2), with a correction for the solvent that we fitted to DFT, searched at random for the complexes, intermediates and saddles, with protons passing directly or by way of the other molecules. It kept only paths on which the named etchant breaks the named bond, though a water may bind the centre too, and which leave the cluster's other bonds whole. So an attack by another of the molecules, on another bond or on a capping group may be faster. Most of that search ran on a quicker network that we taught to copy the potential, which then refined the lowest. All structures are closed shells, so no path by way of radicals, or of the solid's own electrons and holes, was searched.", "structures_and_vibrations": "B3LYP-D4 in PySCF, in a C-PCM continuum of water with SMD's radii (but at least 2 Å for metals), then converged the lowest candidates, followed each saddle downhill to both its ends by relaxations in short steps, and gave the vibrations, by differences of its forces. Its basis is def2-SVP on H to F, and def2-TZVP on heavier atoms without the main groups' f functions, with diffuse functions on N, chalcogens and halogens. Every structure, vibration and energy here is from DFT or beyond. ", "energies": "Final energies are single points by PySCF, in the def2-TZVPD basis with density fitting, in SMD's continuum of water at 25 °C, with SMD18's radii for Br and I and at least 2 Å for each metal. Elements past Kr have def2's scalar-relativistic core potentials, and there is no other relativity, no spin–orbit coupling and no counterpoise correction. The second continuum is C-PCM, with 1.2 times the van der Waals radii (1.32 Å for H, and at least 2.4 Å for metals) and no surface tensions. The values in a vacuum are on the same structures. There most ions with two or more negative charges don't bind their last electrons, which only the basis holds in. CCSD(T) is a composite estimate of its basis limit in a vacuum, with ωB97M-V's solvation energy added: Hartree–Fock in quadruple zeta, MP2's correlation extrapolated from triple and quadruple zeta (both by PySCF), and Psi4's DLPNO-CCSD(T) less its local MP2 in triple zeta, with its normal cut-offs, but for a tight one on pairs and looser ones on triples. The bases are jun-cc-pV(n+d)Z for H, B to F and Al to Cl, cc-pwCVnZ for the d block, and aug-cc-pwCVnZ less its highest diffuse shell for the heavier p block, with core potentials from Cu on. The d block's outer cores and the heavier p block's d shells are correlated, and other cores are frozen. On 14 small reactions of ours, the local approximation was 0.014 eV (0.6% of their mean size) from canonical CCSD(T) on average, and at most 0.04 eV (3%), and bound every complex a little too weakly.", "charges_and_bond_orders": "Charges, Wiberg's bond orders (both in intrinsic atomic orbitals) and frontier levels are ωB97M-V's in SMD. Atoms are numbered by their lines in that point's own structure, and angles are in degrees.", "free_energies": "A free energy adds to each method's energy the zero-point and thermal terms of a rigid rotor and harmonic oscillator, with Grimme's free-rotor entropy for soft modes, at 1 mol/L. Each state is the lowest arrangement that was found for it, with no symmetry number or entropy of conformers, so values are for one bond. Changes of conformer and of hydrogen bonds, the moves of protons away from an intermediate's centre or within the reactants' and products' complexes, and a metal's uptake of water are all taken to be fast.", "barriers_and_rates": "The barrier is the largest rise in free energy along the path, from the separate reactants, their complex, or any intermediate that is reached before that rise's top. B3LYP-D4, with estimated thermal terms, judges which minima off the path are so reached. But where such a minimum seemed deep enough to raise the barrier, and its way in lay within about 30 kJ/mol of that top, ωB97M-V at 25 °C settles it for all methods. Every method's barrier is along the path that is lowest by ωB97M-V, which needn't be its own lowest. Rates are Eyring's, with no tunnelling or recrossing. The continuum is that of pure water at 25 °C at every temperature, which is a rough stand-in for a hot or concentrated bath, and its own entropy is counted in the energy. Bringing molecules together costs a gas's entropy here, so a barrier from the separate reactants probably grows too fast with temperature, by roughly 15 kJ/mol in 100 K, and these rates give no reliable activation energy."}, "known_errors": "These calculations missed their check against measurements, in every method. On 31 measured rates of molecules in water, ωB97M-V's barriers are 13 kJ/mol (17%) off on average, which is over a hundredfold in rate. It orders 49 of 53 clearly different pairs of molecules' rates rightly, but its differences are about as far off as the measured ones are large. Against 19 etch rates of Si, Ge and their compounds, each taken as one site's barrier, it's 27 kJ/mol (30%) off, and orders only 16 of 21 clear pairs rightly, so it doesn't predict selectivities. Its 22 activation energies are 30 kJ/mol (51%) too low on average. No molecule tested an oxidation, fluoride's attack on Si, or any bond of Si or Ge but Si–O, and nothing tested HfO₂, ZrO₂, a low-k film or any III–V compound but AlN. For Si–Si and Si–H bonds, ωB97M-V's barriers are 4 kJ/mol (5%) off on average against five etch rates of silicon, in baths with no oxidant. In our oxidations by peroxides, ωB97M-V is on average 14 kJ/mol (about 12% of the barrier) above CCSD(T) at 100 highest saddles whose O–O is over 1.7 Å, by up to 49, but on average level with it at 292 shorter ones. So a barrier with a long O–O is probably too high, and its choice between two mechanisms with unlike O–O lengths is unreliable. The products' complex is the lowest oxidised form that was found, which may lie further steps beyond the last saddle. In our own tests, three new searches in place of the one, with an earlier and less thorough way of following them up, moved 102 barriers by 4 kJ/mol (6%) on average, 13 of them by over 10, and by at most 26. Converging and vibrating the structures again in a triple-zeta basis on every atom moved 21 smaller cases' barriers by 1.2 kJ/mol (1.4%) on average, and by at most 4. The forces leave out the grid's response. Adding it, on a finer grid, moved 34 structures' free energies by 0.3 kJ/mol on average (0.4% of a typical barrier), and by at most 3.", "separate_reactants": {"about": "The zero of every level is the cluster alone at 1 mol/L, and the etchant together with its waters at 1 mol/L, each in the continuum.", "cluster": {"centre": "Si2", "centre's_charge": 0.81, "centre's_neighbours": [{"atoms": "Si2–H6", "group": "H, which leaves", "length_ang": 1.491, "bond_order": 0.89, "charge": -0.17}, {"atoms": "Si2–O1", "group": "OH", "length_ang": 1.672, "bond_order": 0.74, "charge": -0.91, "hydrogen_bonds_accepted": 0, "angle_from_the_leaving_atom": 110}, {"atoms": "Si2–Si3", "group": "SiH₃", "length_ang": 2.342, "bond_order": 0.97, "charge": 0.37, "angle_from_the_leaving_atom": 111}, {"atoms": "Si2–As4", "group": "AsH₂", "length_ang": 2.384, "bond_order": 0.96, "charge": -0.08, "angle_from_the_leaving_atom": 106}], "highest_filled_eV": -8.838, "lowest_empty_eV": 0.883}, "etchant_with_its_waters": {"molecules": "H₂O₂ + 3 H₂O", "highest_filled_eV": -10.452}}, "mechanism": "oxidation in several steps", "lowest_path_found": [{"point": "the reactants' complex", "molecules": "AsSi₂H₇O + H₂O₂ + 3 H₂O", "free_energy_at_25_C_kJ_per_mol": {"ωB97M-V": 21.2, "PBE0-D3(BJ)": 14.6, "r²SCAN-D4": 14.5, "LC-ωPBE-D3(BJ)": 21.6, "ωB97M-V in C-PCM": 22.7}, "energy_without_thermal_terms_by_ωB97M-V_kJ_per_mol": -35.2, "centre": "Si2", "centre's_charge": 0.8, "centre's_neighbours": [{"atoms": "Si2–H5", "group": "H, which leaves", "length_ang": 1.485, "bond_order": 0.92, "charge": -0.14}, {"atoms": "Si2–O1", "group": "OH", "length_ang": 1.67, "bond_order": 0.74, "charge": -0.89, "hydrogen_bonds_accepted": 1, "angle_from_the_leaving_atom": 106}, {"atoms": "Si2–Si3", "group": "SiH₃", "length_ang": 2.349, "bond_order": 0.95, "charge": 0.35, "angle_from_the_leaving_atom": 111}, {"atoms": "Si2–As4", "group": "AsH₂", "length_ang": 2.386, "bond_order": 0.95, "charge": -0.08, "angle_from_the_leaving_atom": 108}], "imaginary_modes_counted_as_real_per_cm": ["4i"]}, {"point": "saddle 1", "what": "Between the two ends of its descents, Si2–O6 forms and H23 moves from O6 to O10.", "unstable_mode_per_cm": "364i", "that_mode_mostly_changes": ["O6–H23", "O10–H23"], "free_energy_at_25_C_kJ_per_mol": {"ωB97M-V": 68.4, "PBE0-D3(BJ)": 64.1, "r²SCAN-D4": 55.3, "LC-ωPBE-D3(BJ)": 68.2, "ωB97M-V in C-PCM": 68.0}, "energy_without_thermal_terms_by_ωB97M-V_kJ_per_mol": 17.0, "note": "By ωB97M-V, with the thermal terms, it lies under a neighbouring minimum, and so is no barrier from that side.", "centre": "Si2", "centre's_charge": 0.91, "centre's_neighbours": [{"atoms": "Si2–H5", "group": "H, which leaves", "length_ang": 1.488, "bond_order": 0.87, "charge": -0.18}, {"atoms": "Si2–O1", "group": "OH", "length_ang": 1.704, "bond_order": 0.67, "charge": -0.87, "hydrogen_bonds_accepted": 1, "angle_from_the_leaving_atom": 122}, {"atoms": "Si2–Si3", "group": "SiH₃", "length_ang": 2.348, "bond_order": 0.94, "charge": 0.32, "angle_from_the_leaving_atom": 118}, {"atoms": "Si2–As4", "group": "AsH₂", "length_ang": 2.512, "bond_order": 0.76, "charge": -0.27, "angle_from_the_leaving_atom": 91}, {"atoms": "Si2–O6", "group": "O(O)", "length_ang": 1.988, "bond_order": 0.33, "charge": -0.47, "hydrogen_bonds_accepted": 1, "angle_from_the_leaving_atom": 85}], "other_changing_bonds": [{"atoms": "O6–H23", "length_ang": 1.271, "bond_order": 0.36}, {"atoms": "O10–H23", "length_ang": 1.152, "bond_order": 0.48}]}, {"point": "intermediate 1", "what": "an adduct", "molecules": "AsSi₂H₈O₃⁻ + H₃O⁺ + 2 H₂O", "free_energy_at_25_C_kJ_per_mol": {"ωB97M-V": 72.2, "PBE0-D3(BJ)": 66.6, "r²SCAN-D4": 55.0, "LC-ωPBE-D3(BJ)": 76.3, "ωB97M-V in C-PCM": 72.7}, "energy_without_thermal_terms_by_ωB97M-V_kJ_per_mol": 15.6, "centre": "Si2", "centre's_charge": 0.97, "centre's_neighbours": [{"atoms": "Si2–H5", "group": "H, which leaves", "length_ang": 1.49, "bond_order": 0.86, "charge": -0.2}, {"atoms": "Si2–O1", "group": "OH", "length_ang": 1.707, "bond_order": 0.67, "charge": -0.87, "hydrogen_bonds_accepted": 1, "angle_from_the_leaving_atom": 117}, {"atoms": "Si2–Si3", "group": "SiH₃", "length_ang": 2.361, "bond_order": 0.9, "charge": 0.3, "angle_from_the_leaving_atom": 120}, {"atoms": "Si2–As4", "group": "AsH₂", "length_ang": 2.578, "bond_order": 0.67, "charge": -0.33, "angle_from_the_leaving_atom": 89}, {"atoms": "Si2–O7", "group": "O(O)", "length_ang": 1.851, "bond_order": 0.43, "charge": -0.52, "hydrogen_bonds_accepted": 1, "angle_from_the_leaving_atom": 91}]}, {"point": "saddle 2", "what": "Between the two ends of its descents, H5–O7 forms, Si2–H5 breaks, O6–O7 breaks and H21 moves from O8 to O6.", "unstable_mode_per_cm": "574i", "that_mode_mostly_changes": ["H5–O7", "O6–O7"], "free_energy_at_25_C_kJ_per_mol": {"ωB97M-V": 126.7, "PBE0-D3(BJ)": 105.5, "r²SCAN-D4": 69.3, "LC-ωPBE-D3(BJ)": 142.0, "ωB97M-V in C-PCM": 131.1}, "energy_without_thermal_terms_by_ωB97M-V_kJ_per_mol": 65.9, "centre": "Si2", "centre's_charge": 0.95, "centre's_neighbours": [{"atoms": "Si2–H5", "group": "H, which leaves", "length_ang": 1.601, "bond_order": 0.58, "charge": -0.19}, {"atoms": "Si2–O1", "group": "OH", "length_ang": 1.738, "bond_order": 0.58, "charge": -0.9, "hydrogen_bonds_accepted": 1, "angle_from_the_leaving_atom": 160}, {"atoms": "Si2–Si3", "group": "SiH₃", "length_ang": 2.351, "bond_order": 0.91, "charge": 0.31, "angle_from_the_leaving_atom": 94}, {"atoms": "Si2–As4", "group": "AsH₂", "length_ang": 2.403, "bond_order": 0.88, "charge": -0.16, "angle_from_the_leaving_atom": 90}, {"atoms": "Si2–O7", "group": "O(O)", "length_ang": 1.738, "bond_order": 0.6, "charge": -0.55, "hydrogen_bonds_accepted": 1, "angle_from_the_leaving_atom": 65}], "other_changing_bonds": [{"atoms": "H5–O7", "length_ang": 1.786, "bond_order": 0.17}, {"atoms": "O6–O7", "length_ang": 1.659, "bond_order": 0.76}, {"atoms": "O6–H21", "length_ang": 1.5, "bond_order": 0.2}, {"atoms": "O8–H21", "length_ang": 1.042, "bond_order": 0.63}]}, {"point": "the products' complex", "molecules": "AsSi₂H₇O₂ + 4 H₂O", "free_energy_at_25_C_kJ_per_mol": {"ωB97M-V": -422.2, "PBE0-D3(BJ)": -421.5, "r²SCAN-D4": -423.9, "LC-ωPBE-D3(BJ)": -422.2, "ωB97M-V in C-PCM": -423.3}, "energy_without_thermal_terms_by_ωB97M-V_kJ_per_mol": -485.1, "centre": "Si2", "centre's_charge": 1.17, "centre's_neighbours": [{"atoms": "Si2–H5", "group": "H(O), which leaves", "length_ang": 2.295, "bond_order": 0, "charge": 0.39}, {"atoms": "Si2–O1", "group": "OH", "length_ang": 1.654, "bond_order": 0.77, "charge": -0.93, "hydrogen_bonds_accepted": 0}, {"atoms": "Si2–Si3", "group": "SiH₃", "length_ang": 2.345, "bond_order": 0.94, "charge": 0.35}, {"atoms": "Si2–As4", "group": "AsH₂", "length_ang": 2.388, "bond_order": 0.88, "charge": -0.14}, {"atoms": "Si2–O6", "group": "OH", "length_ang": 1.652, "bond_order": 0.77, "charge": -0.93, "hydrogen_bonds_accepted": 0}]}], "barrier": {"at_25_C_kJ_per_mol": {"ωB97M-V": 126.7, "PBE0-D3(BJ)": 105.5, "r²SCAN-D4": 69.3, "LC-ωPBE-D3(BJ)": 142.0, "ωB97M-V in C-PCM": 131.1}, "range_over_the_methods_kJ_per_mol": 72.7, "that_range_as_percent_of_ωB97M-V's_barrier": 57, "by_ωB97M-V_it_runs": "from the separate reactants to saddle 2", "its_parts_by_ωB97M-V_kJ_per_mol": {"energy_in_a_vacuum": 11.0, "the_continuum": 54.9, "zero_point_energy": 2.5, "thermal_enthalpy": -4.6, "minus_T_times_entropy": 62.8}, "the_same_rise_by_the_structures'_B3LYP-D4_kJ_per_mol": 112.0}, "rates": [{"celsius": 25, "barrier_by_ωB97M-V_kJ_per_mol": 126.7, "log10_of_the_rate_per_second_with_1_mol_per_L_of_etchant": {"ωB97M-V": -9.4, "PBE0-D3(BJ)": -5.7, "r²SCAN-D4": 0.7, "LC-ωPBE-D3(BJ)": -12.1, "ωB97M-V in C-PCM": -10.2}, "log10_of_the_dilute_rate_constant_from_the_separate_reactants_by_ωB97M-V_L_per_mol_s": -9.4}, {"celsius": 80, "barrier_by_ωB97M-V_kJ_per_mol": 138.6, "log10_of_the_rate_per_second_with_1_mol_per_L_of_etchant": {"ωB97M-V": -7.6, "PBE0-D3(BJ)": -4.5, "r²SCAN-D4": 0.9, "LC-ωPBE-D3(BJ)": -9.9, "ωB97M-V in C-PCM": -8.3}}], "another_path": {"mechanism": "oxidation in one step", "points": ["the reactants' complex", {"point": "saddle 3", "what": "Between the two ends of its descents, Si2–O7 forms, H5–O7 forms, Si2–H5 breaks, O6–O7 breaks, H18 moves from O7 to O8, H19 moves from O8 to O10, H21 moves from O9 to O6 and H23 moves from O10 to O9.", "unstable_mode_per_cm": "909i", "that_mode_mostly_changes": ["H5–O7", "Si2–H5"], "free_energy_at_25_C_kJ_per_mol": {"ωB97M-V": 163.2, "PBE0-D3(BJ)": 126.0, "r²SCAN-D4": 83.2, "LC-ωPBE-D3(BJ)": 187.5, "ωB97M-V in C-PCM": 165.1}, "energy_without_thermal_terms_by_ωB97M-V_kJ_per_mol": 115.3, "centre": "Si2", "centre's_charge": 0.84, "centre's_neighbours": [{"atoms": "Si2–H5", "group": "H, which leaves", "length_ang": 1.621, "bond_order": 0.55, "charge": -0.02}, {"atoms": "Si2–O1", "group": "OH", "length_ang": 1.641, "bond_order": 0.81, "charge": -0.91, "hydrogen_bonds_accepted": 0, "angle_from_the_leaving_atom": 107}, {"atoms": "Si2–Si3", "group": "SiH₃", "length_ang": 2.351, "bond_order": 0.94, "charge": 0.4, "angle_from_the_leaving_atom": 105}, {"atoms": "Si2–As4", "group": "AsH₂", "length_ang": 2.382, "bond_order": 0.95, "charge": -0.05, "angle_from_the_leaving_atom": 104}, {"atoms": "Si2–O7", "group": "OH(O)", "length_ang": 2.843, "bond_order": 0.11, "charge": -0.47, "hydrogen_bonds_accepted": 0, "angle_from_the_leaving_atom": 15}], "other_changing_bonds": [{"atoms": "H5–O7", "length_ang": 1.351, "bond_order": 0.33}, {"atoms": "O6–O7", "length_ang": 1.807, "bond_order": 0.6}]}, "the products' complex"], "barrier_at_25_C_kJ_per_mol": {"ωB97M-V": 163.2, "PBE0-D3(BJ)": 126.0, "r²SCAN-D4": 83.2, "LC-ωPBE-D3(BJ)": 187.5, "ωB97M-V in C-PCM": 165.1}}, "net_reaction": {"about": "That bond's reaction with the neutral reagent, between separate molecules in the continuum with no explicit water, each at 1 mol/L but for water, which is pure. The path's own products may differ from these, as by taking up water. Against eight measured equilibria, ωB97M-V's net reactions are 28 kJ/mol (109%) too favourable for the four in which HF replaces a borate's OH, and 6 (47%) off on average for the rest.", "smiles": "OO + O[SiH]([SiH3])[AsH2] >> O + O[Si](O)([SiH3])[AsH2]", "free_energy_at_25_C_kJ_per_mol": {"ωB97M-V": -436.1, "PBE0-D3(BJ)": -428.6, "r²SCAN-D4": -432.2, "LC-ωPBE-D3(BJ)": -436.6, "CCSD(T)": -446.7, "ωB97M-V in C-PCM": -433.9}, "energy_without_thermal_terms_by_ωB97M-V_kJ_per_mol": -453.3}, "other_saddles_or_held_points": {"about": "These are the structures' own B3LYP-D4 energies, with no thermal terms, above the reactants' complex. None is on the paths above.", "list": [{"between": ["the reactants' complex", "an adduct"], "is_a_saddle": true, "energy_kJ_per_mol": 94.6, "changing_bonds_ang": ["O–H 1.37", "Si–O 1.86", "O–H 1.90", "O–H 1.09"]}, {"between": ["the products' complex", "an adduct"], "is_a_saddle": true, "energy_kJ_per_mol": 106.7, "changing_bonds_ang": ["O–H 1.04", "Si–H 1.61", "H–O 1.67", "O–O 1.75", "O–H 1.52"]}, {"between": ["the products' complex", "a side reaction's product"], "is_a_saddle": true, "energy_kJ_per_mol": 107.4, "changing_bonds_ang": ["O–Si 1.84", "O–H 1.03", "Si–H 1.61", "H–O 1.67", "O–O 1.75", "O–H 1.52"]}]}, "starts_in_the_search": 8193, "series": ["Si(SiH₃)(OH)R–H, in which what changes is the group R on the centre", "Si(AsH₂)(SiH₃)(OH)–H with each etchant"], "structures_ang": {"the separate cluster": ["O 1.870 1.050 0.002", "Si 0.377 0.521 -0.535", "Si -0.984 0.382 1.365", "As 0.596 -1.559 -1.680", "H 2.586 1.131 -0.648", "H -0.181 1.488 -1.523", "H -1.106 1.683 2.079", "H -0.428 -0.624 2.308", "H -2.342 -0.058 0.949", "H -0.911 -1.631 -1.917", "H 0.523 -2.383 -0.398"], "the reactants' complex": ["O -1.238 0.565 0.025", "Si -1.072 -0.090 -1.502", "Si -1.582 1.502 -3.152", "As 1.149 -0.925 -1.755", "H -2.011 -1.239 -1.554", "O -1.281 -0.939 2.257", "O -1.058 -2.270 1.746", "O 1.647 -2.235 1.507", "O 0.778 2.050 0.915", "O 1.205 0.165 2.871", "H 1.775 -1.992 0.572", "H -2.967 2.034 -3.026", "H -1.431 0.896 -4.502", "H -0.633 2.643 -3.042", "H 1.721 0.432 -2.152", "H 0.910 -1.357 -3.197", "H -1.358 -0.394 1.424", "H -0.510 1.189 0.320", "H -0.065 -2.310 1.654", "H 1.755 -1.391 1.998", "H 1.056 1.450 1.649", "H 1.515 2.038 0.284", "H 1.406 0.376 3.796", "H 0.290 -0.198 2.864"], "saddle 1": ["O 1.297 1.542 0.282", "Si 1.056 0.206 1.311", "Si -1.114 -0.644 1.603", "As 0.980 1.503 3.461", "H 2.191 -0.618 1.806", "O 1.311 -0.774 -0.400", "O 1.121 -2.180 -0.157", "O -2.087 -1.981 -2.444", "O -0.664 2.081 -1.582", "O -0.016 -0.330 -2.378", "H 1.411 2.368 0.778", "H -1.703 -1.352 0.434", "H -2.040 0.472 1.948", "H -1.136 -1.589 2.755", "H 2.309 2.227 3.238", "H 0.153 2.691 2.969", "H -0.364 0.600 -2.216", "H 2.036 -2.512 -0.143", "H -1.856 -2.837 -2.839", "H -2.339 -2.192 -1.529", "H -0.400 2.814 -2.158", "H 0.047 2.013 -0.898", "H 0.610 -0.555 -1.437", "H -0.804 -0.953 -2.401"], "intermediate 1": ["O -0.482 0.816 -1.681", "Si -0.654 -0.838 -1.298", "Si 0.931 -2.014 -0.002", "As 0.569 -1.628 -3.425", "H -1.885 -1.526 -1.776", "O -2.740 0.349 0.079", "O -1.488 -0.380 0.290", "O 1.590 0.292 3.266", "O -0.446 1.220 1.941", "O 0.314 2.740 0.041", "H -0.055 0.954 -2.540", "H 0.825 -1.942 1.484", "H 0.844 -3.456 -0.371", "H 2.302 -1.554 -0.364", "H -0.285 -0.775 -4.366", "H 1.716 -0.615 -3.426", "H -3.393 -0.284 0.426", "H 1.520 0.451 4.221", "H -0.846 0.484 1.320", "H -0.245 3.525 -0.073", "H 1.647 -0.674 3.175", "H 0.342 0.839 2.457", "H -0.097 1.922 1.275", "H 0.015 2.095 -0.654"], "saddle 2": ["O -1.020 0.041 -1.169", "Si -0.184 -1.079 -0.135", "Si -1.265 -3.097 -0.670", "As 1.948 -0.748 -1.192", "H 0.544 -1.682 1.156", "O -1.672 0.937 1.300", "O -0.579 -0.309 1.372", "O 0.021 2.776 0.899", "O 1.710 1.222 2.113", "O 0.271 2.372 -1.615", "H -1.837 0.392 -0.776", "H -0.393 -4.265 -0.354", "H -2.527 -3.285 0.109", "H -1.637 -3.205 -2.111", "H 2.412 -2.183 -0.968", "H 1.493 -1.009 -2.625", "H 1.026 0.524 2.007", "H 0.812 2.326 1.350", "H -2.000 0.889 2.216", "H 0.183 2.698 -0.118", "H -0.749 2.101 1.094", "H 2.441 0.934 1.542", "H -0.188 1.488 -1.575", "H 1.189 2.163 -1.851"], "the products' complex": ["O -0.552 -2.050 0.246", "Si -1.113 -0.714 1.045", "Si -2.726 -1.435 2.586", "As -1.967 0.807 -0.586", "H 0.917 0.291 1.415", "O 0.086 0.040 1.895", "O 2.341 0.549 0.476", "O 2.115 2.547 -1.328", "O 0.683 0.807 -2.917", "O 1.550 -1.330 -1.343", "H 0.189 -1.902 -0.395", "H -2.165 -2.384 3.586", "H -3.840 -2.110 1.869", "H -3.283 -0.263 3.313", "H -3.250 0.010 -0.795", "H -2.592 1.735 0.449", "H 1.522 3.262 -1.052", "H 3.186 0.584 0.949", "H 1.586 2.004 -1.966", "H 2.312 1.355 -0.108", "H -0.207 0.947 -2.544", "H 0.993 -0.014 -2.470", "H 2.014 -0.752 -0.687", "H 2.202 -1.984 -1.638"], "saddle 3": ["O 1.165 1.402 0.041", "Si 1.301 0.060 0.977", "Si 1.868 0.702 3.166", "As 2.597 -1.666 -0.031", "H -0.176 -0.595 1.104", "O -3.101 -0.782 -0.068", "O -1.417 -0.672 0.577", "O -0.559 -1.595 -1.807", "O -2.703 1.425 -1.557", "O -0.134 1.083 -2.265", "H 0.745 1.326 -0.863", "H 0.906 1.704 3.694", "H 1.851 -0.508 4.026", "H 3.235 1.285 3.163", "H 3.897 -1.062 0.499", "H 2.409 -2.551 1.199", "H -3.531 -0.555 0.774", "H -1.089 -1.080 -0.282", "H -0.299 -0.711 -2.157", "H 0.272 -2.093 -1.744", "H -2.909 0.614 -1.012", "H -3.338 1.408 -2.289", "H -1.093 1.287 -2.077", "H 0.104 1.574 -3.066"]}, "run_times": ["search by a learned potential (OrbMol-v2) plus a model of solvation (24 atoms): 502 s on 32 vCPUs (Intel Xeon).", "convergence of saddles, with the descents to their ends, by B3LYP-D4 in C-PCM water, in PySCF, 6 runs (24 atoms): 472 to 1,193 s each on 8 vCPUs (AMD EPYC, Intel Xeon).", "relaxation of the lowest candidates by B3LYP-D4 in C-PCM water, in PySCF, 3 runs (24 atoms): 348 to 501 s each on 8 vCPUs (AMD EPYC).", "vibrations by B3LYP-D4 in C-PCM water, in PySCF, 6 runs (24 atoms): 587 to 970 s each on 16 vCPUs (AMD EPYC, Intel Xeon).", "search by a learned potential (OrbMol-v2) plus a model of solvation, 3 runs (11 to 13 atoms): 32 to 121 s each on 16 vCPUs (AMD EPYC).", "relaxation of the lowest candidates by B3LYP-D4 in C-PCM water, in PySCF, 5 runs (3 to 13 atoms): 17 to 147 s each on 4 vCPUs (AMD EPYC).", "vibrations by B3LYP-D4 in C-PCM water, in PySCF, 5 runs (3 to 13 atoms): 7 to 216 s each on 4 vCPUs (AMD EPYC, Intel Xeon).", "search by a learned potential (OrbMol-v2) plus a model of solvation, 2 runs (3 to 4 atoms): 10 to 60 s each on 4 vCPUs (AMD EPYC).", "def2-TZVPD single points in PySCF, in four functionals in SMD water, and in ωB97M-V also in C-PCM and a vacuum, 11 runs (3 to 24 atoms): 18 to 962 s each on 4 vCPUs (AMD EPYC, Intel Xeon)."]}